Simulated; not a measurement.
{"material": "amorphous TiO₂ on monolayer MoS₂", "family": "amorphous insulators on monolayer channels", "design": {"channel": "MoS2", "host": "Ti", "guest": null, "share": 0.2, "nitrogen": 0}, "what": "band alignment of amorphous TiO₂ and monolayer MoS₂, as the mean of 16 stacks", "method": "A stack is periodic, with one perfect trigonal prismatic sheet of 12 formula units between the two faces of a film of the insulator. The film was melted and quenched alone by the learned potential PET-MAD, with every mass set to 25 u, and four hydrogens on each face, which extra anions balance (two H₂O in an oxide). Restraints kept it within 21 Å, the anions apart, and each hydrogen on an anion near its face. That potential, with D3's dispersion, laid the sheet on the film and set the stack's height. Then r²SCAN+rVV10 relaxed its atoms for up to about eight steps at Γ, and r²SCAN at one other k-point lined up the sheet and the film's middle by the potentials at their atoms. The insulator's edges are medians over 6 cells of the glass alone, which PET-MAD quenched and r²SCAN relaxed. They are from PBE0 with 1/ε∞ of exact exchange, in one snapshot of PET-MAD's zero-point and 300 K vibrations. The sheet is cut from the 2H crystal, as r²SCAN+rVV10 relaxes that. Its edges are the free sheet's in HSE06, each moved as spin–orbit coupling moves r²SCAN's. The code is our DFT code, but for the crystal, the spin–orbit shifts and the glass's ε∞, which are VASP's. VASP is version 6.6.1, in our patched build r9 for the channel, and our patched build r10 for the permittivity. Stacks and cells of the glass are tested by their structures, with limits of our own, and those that fail are left out of the means. A stack fails if its film flew apart in the melt, if its film is polarised, if it holds a molecule of N₂, or if it partly crystallised. A cell of the glass fails for either of the last two reasons, and also counts as partly crystallised if neighbouring cations' bond-order vectors q₆ overlap by over 0.5 on average. One with a bond between two anions is also run in r²SCAN on 2×2×2 k-points, and fails unless it has a gap of at least 0.5 eV there. Any that fail several tests are counted under only one. The method's own check against measurements was made without these tests. A film counts as polarised if its ions' formal charges, such as −2 for O, add up to a dipole of over 15 e Å, or if its potential varies by over 1 eV with depth. That potential is r²SCAN's at the atoms, less the bulk glass's, averaged over each of six layers 3 Å deep, and without the part that the two surfaces share in the median of this design's films. In 4 of the 6 cells of the glass that count, the conduction edge passes over a different number of empty levels in the snapshot than at rest, so its shift with the vibrations is partly a change of level. PET-MAD gives forces in two ways, as the gradient of its energy and by a quicker direct prediction, which needn't agree with it. The glass alone was quenched with the gradient. The stacks, and the glasses in the method's own check against measurements, were quenched with the direct forces. The optical permittivity is from r²SCAN in VASP.", "check_against_measurements": {"summary": "This method failed its check, against 20 barriers for holes by photoemission on MoS₂ and WS₂ of one or more layers. A change of insulator was 1.31 eV off (root mean square), where 0.5 was allowed and predicting no change gives 1.28. The values were 1.0 eV off, and the worst, one each of TiO₂ and ZnO, 2.5 eV. Three changes of channel on silica were 0.95 eV off, against 0.57. Six conduction edges by internal photoemission were from 0.4 eV too low to 1.4 eV too high. These figures are from before hydrogen was tethered to the anions in the melt. The channel's gap, which the barrier for electrons subtracts, is unchecked, as are the density, the permittivity and the bonds.", "properties": {}}, "caveats": ["A stack has a gap if r²SCAN gives it over 0.3 eV at its one k-point. The others are averaged in, and the mean is unsound if they are the majority.", "By our own rule, a cell is partly crystallised if its cations' strongest Bragg peak is over half a perfect crystal's. Glassy ones have 0.15 to 0.4 of it, and some lie between.", "The hybrid's gaps of these glasses can miss those of real films by about 2 eV either way. Silica's is 9.9 eV against a measured 8.9 (Afanas'ev and Stesmans, 2000).", "The quick quench leaves defects in some films, such as molecules of water, or silicon with under four anions."], "caution": "Some of these results are doubtful; see the notes after them.", "against_photoemission": "In this design's mean, the barrier for holes is within 0.1 eV of one group's measured value. In this design's estimate for four sheets, against channels of more than one layer, the barrier for holes is 2.56 eV above one group's measured value. Those two groups' measurements conflict by about 2.5 eV, once the calculated change with thickness is allowed for.", "percent_of_stacks_with_a_gap": 100.0, "channel_gap_ev": 2.088, "values": {"electron_barrier_ev": 0.532, "hole_barrier_ev": 2.197, "insulator_gap_ev": 4.817, "density_g_cm3": 3.211, "optical_permittivity": 4.547}, "standard_errors_of_sampling": {"electron_barrier_ev": 0.105, "hole_barrier_ev": 0.115, "insulator_gap_ev": 0.05, "density_g_cm3": 0.07, "optical_permittivity": 0.113}, "standard_deviation_between_stacks_ev": 0.408, "with_the_glass_edges_from": {"r2scan": {"electron_barrier_ev": -0.214, "hole_barrier_ev": 1.445}, "hse06": {"electron_barrier_ev": 0.329, "hole_barrier_ev": 2.083}, "dielectric_dependent_pbe0_at_rest": {"electron_barrier_ev": 0.582, "hole_barrier_ev": 2.317}}, "tests_of_the_structures": {"stacks": {"calculated": 16, "passed": 16}, "cells_of_the_glass": {"calculated": 6, "passed": 6}}, "estimate_for_four_sheets": {"how": "No such stack was calculated. Four free sheets' edges are placed by the potentials at their outermost sheet's atoms, in the monolayer's line-up. They are from a 6×6 k-mesh, which can widen the gap by about 0.1 eV.", "electron_barrier_ev": 0.54, "hole_barrier_ev": 2.737, "channel_gap_ev": 1.541}, "definitions": "The barrier for holes is the channel's valence edge less the insulator's, and that for electrons is the insulator's conduction edge less the channel's. By our own rule, the glass's valence edge passes over one filled level for every 20 anions, which in oxides usually puts it 0.2 to 0.7 eV under the highest, and with nitrogen can put it further. Its conduction edge passes over up to as many empty levels that are spread over fewer than ten atoms.", "notes_on_the_results": {"caveats": ["The barriers rest on the dipoles of the film's faces, which the potential and the assumed amount of hydrogen set, and the standard errors leave that out. The potential feels no long-range field, and nothing keeps a film unpolarised. So a stack's barriers are for the film's middle, between faces whose own can differ by up to 1 eV in the stacks that count. An insulator that is grown on a sheet may meet it quite differently, and its screening of the sheet's gap isn't included."]}, "run_times": ["r²SCAN and HSE06 on the channel in our DFT code, 2 runs (3 to 12 atoms): 8 to 30 s each on 16 vCPUs (AMD EPYC, Intel Xeon).", "melt and quench of the film with PET-MAD, 16 runs (126 atoms): 887 to 2,590 s each on 4 vCPUs (AMD EPYC, Intel Xeon).", "relaxation of the sheet on the film with PET-MAD and D3, 16 runs (162 atoms): 304 to 731 s each on 4 vCPUs (AMD EPYC, Intel Xeon).", "r²SCAN+rVV10 relaxation of the stack in our DFT code, 16 runs (162 atoms): 61 to 125 s each on 16 vCPUs (AMD EPYC, Intel Xeon).", "melt, quench and vibrations of the glass with PET-MAD, on its energy's gradient, 6 runs (105 atoms): 2,261 to 3,244 s each on 4 vCPUs (Intel Xeon).", "r²SCAN relaxation of the glass in our DFT code, 6 runs (105 atoms): 160 to 539 s each on 16 vCPUs (AMD EPYC).", "levels of the glass in our DFT code, once with HSE06 and twice with dielectric-dependent PBE0, 6 runs (105 atoms): 272 to 1,364 s each on 16 vCPUs (AMD EPYC, Intel Xeon)."]}